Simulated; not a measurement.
{"formula": "C22H18O8", "space_group": "P-1", "property": "Bader charges", "method": {"name": "r²SCAN+rVV10, with Bader's analysis of the density", "program": "our DFT code", "known_error": "In our tests on over 100 crystals, our DFT code's and VASP's mean charges of an element differed by 0.01 e in the median, and by about 0.3 e at most, in perchlorates, where our DFT code's match a calculation with all the electrons."}, "notes": ["Sites are numbered by element in the order of the structure's list, and are given only where an element's atoms differ by 0.05 e or more.", "A Bader charge is not an oxidation state: in a salt it's usually smaller, and in an alloy it also counts how the atoms share the space.", "Our own script averages the atoms' charges, and gives any maximum of the density on a bond between two like atoms of a non-metal or metalloid to those atoms.", "The remaining notes are on the crystal's structure and ground state.", "In a crystal of molecules, the gap in r²SCAN+rVV10 was typically 35 to 45% narrower than by G₀W₀ in our tests."], "structure": {"cell": {"a": 5.526, "b": 7.95, "c": 10.708, "alpha": 102.25, "beta": 104.45, "gamma": 96.95}, "sites": [["C", "2i", 0.0092, 0.147, 0.4499], ["C", "2i", 0.0589, 0.3305, 0.0923], ["C", "2i", 0.1051, 0.2106, 0.8752], ["C", "2i", 0.1103, 0.8612, 0.4508], ["C", "2i", 0.1185, 0.0092, 0.3995], ["C", "2i", 0.1322, 0.8991, 0.1594], ["C", "2i", 0.1788, 0.7766, 0.9423], ["C", "2i", 0.201, 0.3233, 1.0015], ["C", "2i", 0.2335, 0.7114, 0.4075], ["C", "2i", 0.2359, 0.0271, 0.2899], ["C", "2i", 0.2726, 0.8922, 0.067], ["H", "2i", 0.0155, 0.2622, 0.411], ["H", "2i", 0.1318, 0.4195, 0.1904], ["H", "2i", 0.2174, 0.2049, 0.805], ["H", "2i", 0.1864, 0.4908, 0.64], ["H", "2i", 0.2897, 0.7677, 0.8715], ["H", "2i", 0.3871, 0.4051, 0.0304], ["H", "2i", 0.449, 0.6158, 0.6781], ["H", "2i", 0.4563, 0.9773, 0.0962], ["H", "2i", 0.5112, 0.6424, 0.3433], ["O", "2i", 0.1535, 0.5624, 0.4121], ["O", "2i", 0.3643, 0.5108, 0.6934], ["O", "2i", 0.4057, 0.1524, 0.3095], ["O", "2i", 0.4311, 0.7521, 0.3663]], "relaxed_in": "r²SCAN+rVV10", "starting_structure": "a measured one from the Crystallography Open Database"}, "values": {"mean_charges_e": {"C": 0.23, "H": 0.27, "O": -1.23}, "charges_of_unlike_sites_e": {"C1": 0.01, "C2": -0.03, "C3": -0.05, "C4": 0.0, "C5": -0.02, "C6": -0.02, "C7": -0.03, "C8": -0.01, "C9": 1.7, "C10": 1.03, "C11": -0.03, "H1": 0.11, "H2": 0.08, "H3": 0.06, "H4": 0.63, "H5": 0.07, "H6": 0.06, "H7": 0.63, "H8": 0.07, "H9": 0.66, "O1": -1.25, "O2": -1.24, "O3": -1.2, "O4": -1.24}, "mean_basin_volumes_Å3": {"C": 9.7, "H": 4.7, "O": 17.2}}, "ground_state": {"method": "r²SCAN+rVV10", "program": "our DFT code", "energy_above_hull_meV_per_atom": 192, "magnetic_order": "none"}, "notes_on_the_results": {"notes": ["The remaining notes are on the crystal's structure and ground state.", "Its volume ends 8% smaller than in the measured structure from which it began. The calculation leaves out thermal and zero-point expansion."]}, "run_times": {"this_property": ["Our DFT code, r²SCAN+rVV10 single point with Bader charges (48 atoms, 96 k-points): 28 s on 16 vCPUs (AMD EPYC)."]}}